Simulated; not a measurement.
{"formula": "Pu(BF4)3", "space_group": "P6_3/m", "property": "magnetic ordering temperature, exchange couplings and magnons", "method": {"name": "r²SCAN+U (U = 1 eV on Pu) fit to collinear orders' energies, with a classical Monte Carlo", "program": "The DFT code and UppASD 6.0.2", "known_error": "Our tests had too few crystals with such spins to give its error."}, "notes": ["These values belong to the calculated collinear order, which may well not be the real one, and another order would have others.", "The couplings are from the energies of collinear orders, with the relaxed crystal held. 10 runs were made, in cells of up to 64 atoms. The k-meshes have 12 to 36 points. The order's distortion, which is averaged out of the structure, is left out of these runs too. It lowers the calculated order, so the model can understate that order's stability and its ordering temperature.", "The Curie–Weiss temperature is much rougher than an ordering temperature, and can have the wrong sign where couplings compete.", "With the same couplings, quantum spins S would have mean-field and Curie–Weiss temperatures (S + 1)/S times as large as these classical ones.", "With a U the couplings and magnons may still be too strong. Classical spins order too low, which can hide that in the temperature.", "The remaining notes are on the crystal's structure and ground state.", "With spin–orbit coupling a gap in r²SCAN+U is usually too narrow, so it needn't be nearer the real one than the gap without.", "r²SCAN+U can choose the wrong magnetic order, or give one to a crystal that really has none."], "caution": "The crystal's structure or ground state is in some doubt; see the notes after the results.", "values": {"curie_temperature_K": null}, "structure": {"cell": {"a": 9.005, "c": 5.855}, "sites": [["Pu", "2c", "1/3", "2/3", 0.25], ["B", "6h", 0.3843, 0.0932, 0.25], ["F", "6h", 0.0253, 0.4723, 0.25], ["F", "6h", 0.2138, 0.0133, 0.25], ["F", "12i", 0.2007, 0.7432, 0.555]], "relaxed_in": "r²SCAN+U (U = 1 eV on Pu)", "starting_structure": "a calculated one from the Alexandria database"}, "ground_state": {"method": "r²SCAN+U", "program": "dft", "energy_above_hull_meV_per_atom": 0, "magnetic_order": "ferromagnetic", "kind_of_order_is_decided_in_this_method": false}, "notes_on_the_results": {"notes": ["Because of the f moments of Pu, none of the figures below is given as a value.", "They are fitted to E = −Σ J e·e over pairs of unit vectors, so a positive J favours parallel spins. There are 3 couplings, out to 9.0 Å, which take in those of longer bonds. Of the couplings, 1 is too small to tell from none, and taken as none. The fit misses the energies by 0.00 meV per spin, where those energies span 0.07 meV per spin. The spins are Pu 5.0 μB, by the orders' net moments. Spin–orbit coupling is left out, and the functional describes the f moments of Pu badly, so what follows may be far from the truth.", "The chief couplings in meV, each with the first atom's number of such neighbours: Pu–Pu +0.01 (2 at 5.85 Å), +0.01 (6 at 5.97 Å).", "All of one atom's couplings add up to: Pu +0.08 meV.", "In the model this order is stable against every small turn, so no spiral, canting or other order lies lower.", "In a classical Monte Carlo (UppASD) it orders at 0.23 K, against 0.31 K in mean field. The Curie–Weiss temperature is +0.31 K for these classical spins.", "Magnons, by UppASD's linear spin-wave theory without anisotropy: their band is 0.06 meV wide, and the stiffness D of ħω = Dq² is 0.19 meV Å². That is an exchange stiffness A of 0.00 pJ/m.", "The remaining notes are on the crystal's structure and ground state.", "The ground state's moments on plutonium are the spins alone, without the orbital moments that spin–orbit coupling brings. The real moments on plutonium, and their order, may be quite different, or they may vanish.", "The magnetic order is undecided, since the lowest states are too close to rank with confidence.", "An order of the f orbitals strains the crystal by up to 0.8% and shifts atoms by up to 0.06 Å, which is averaged out in the structure that is given."]}, "run_times": {"this_property": ["r²SCAN+U single point, 8 runs (64 atoms, spin-polarised): from 43 s (12 k-points) to 4.8 min (18 k-points) on 16 vCPUs (Intel Xeon), summing to 18 min.", "r²SCAN+U single point, 2 runs (32 atoms, 36 k-points, spin-polarised): 2.0 to 3.0 min each on 4 vCPUs (Intel Xeon).", "UppASD, classical Heisenberg Monte Carlo temperature scan with the model's ground state and spin waves (2 spins and 8 couplings per cell, supercells of some thousands of spins): 40 s on 16 vCPUs (AMD EPYC).", "Together these used 5.2 vCPU-hours."]}}